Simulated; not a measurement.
{"formula": "NaGaPaCl6", "space_group": "P-31c", "property": "band gap", "method": {"name": "HSE06, without phonons or spin–orbit coupling", "program": "dft", "known_error": "We have no test on such magnets, and in our tests on four magnetic dioxides of actinides HSE06 missed the measured gap by 0.3 eV on average."}, "notes": ["The least direct gap is taken within one spin.", "Spin–orbit coupling, which is left out, splits a partly filled f shell, and may change this gap markedly.", "The remaining notes are on the crystal's structure and ground state.", "Few compounds of Pa have been made, so a missing competing phase is likelier than usual.", "A partly filled 5f shell has several states in r²SCAN, and a calculation can end in one that is up to 0.1 eV per atom above the lowest, with another gap and another ranking of the magnetic orders.", "r²SCAN puts the filled 5f levels of protactinium too high and the empty ones too low, so the real gap may be much wider than r²SCAN's, as it was by 1.5 to 2 eV in our tests of three dioxides.", "r²SCAN+rVV10 can choose the wrong magnetic order, or give one to a crystal that really has none."], "caution": "The crystal's structure or ground state is in some doubt; see the notes after the results.", "structure": {"cell": {"a": 7.014, "c": 12.384}, "sites": [["Na", "2c", "1/3", "2/3", 0.25], ["Ga", "2b", 0, 0, 0], ["Pa", "2d", "2/3", "1/3", 0.25], ["Cl", "12i", 0.0129, 0.3638, 0.6286]], "relaxed_in": "r²SCAN+rVV10", "starting_structure": "a calculated one from the Alexandria database"}, "values": {"band_gap_eV": 3.37, "gap_type": "indirect, but nearly direct", "valence_top_at": "Γ", "conduction_bottom_at": "M", "least_direct_gap_eV": 3.39, "least_direct_gap_at": "M", "band_gap_with_spin_orbit_eV": null}, "ground_state": {"method": "r²SCAN+rVV10", "program": "dft", "energy_above_hull_meV_per_atom": 63, "band_gap_eV": 1.29, "band_gap_with_spin_orbit_eV": 1.03, "magnetic_order": "ferromagnetic", "kind_of_order_is_decided_in_this_method": false}, "notes_on_the_results": {"notes": ["Both edges belong to the majority spin.", "HSE06 with spin–orbit coupling isn't set up here for magnets. The change that the coupling makes in r²SCAN+rVV10 would leave a gap of 3.10 eV, but what it does to this partly filled shell there needn't hold in HSE06.", "The remaining notes are on the crystal's structure and ground state.", "The ground state's moments on protactinium are the spins alone, without the orbital moments that spin–orbit coupling brings. The real moments on protactinium, and their order, may be quite different, or they may vanish.", "The magnetic order is undecided, since the lowest states are too close to rank with confidence. The spins lie 7.0 Å or more apart and hardly couple, so they would be paramagnetic at all but the lowest temperatures."]}, "run_times": {"this_property": ["HSE06 single point with band energies (18 atoms, 18 k-points, bands at 4 k-points, spin-polarised): 4.6 min on 16 vCPUs (Intel Xeon).", "HSE06 single point with band energies (18 atoms, 18 k-points, bands at 4 k-points, spin-polarised): 2.3 min on 32 vCPUs (Intel Xeon).", "PBEsol+U single point, 2 runs (18 atoms, 2×2×2 k-mesh, spin-polarised): 21 to 22 s each on 4 vCPUs (Intel Xeon).", "PBEsol+U search for the lowest filling of the orbitals (18 atoms, 2×2×2 k-mesh, spin-polarised, light settings): 13 s on 4 vCPUs (Intel Xeon).", "Together these used 2.5 vCPU-hours."]}}